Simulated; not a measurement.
{"formula": "BPSe4", "space_group": "I-4", "property": "piezoelectric response", "method": {"name": "r²SCAN, from the Berry phases and stresses of strained cells, the Born charges and the vibrations at Γ, at 0 K", "program": "dft", "known_error": "In our tests of r²SCAN on three crystals like wurtzite, d₃₃ was 2 to 20% from the measured one, and a soft crystal's coefficients, or those whose electrons' and atoms' parts largely cancel, can be much further off."}, "notes": ["The coefficients are the independent ones of one domain, in Voigt's notation, with x along a and y in the plane of a and b. e is for a held strain, and d for a free crystal. Both change sign in the inverted crystal.", "The remaining notes are on the crystal's structure and ground state.", "The gap in r²SCAN is typically 20 to 30% too narrow, by our tests."], "caution": "Some of these results are doubtful; see the notes after them.", "values": {"largest_longitudinal_e_C_per_m2": 0.08, "largest_longitudinal_d_pC_per_N": 1.0, "largest_shear_d_pC_per_N": 3.0, "size_of_hydrostatic_d_pC_per_N": 0.0, "largest_longitudinal_g_mV_m_per_N": 12.7, "largest_thickness_coupling_k2_percent": 0.1, "largest_shear_thickness_coupling_k2_percent": 0.4, "largest_clamped_film_e31f_C_per_m2": 0.11, "largest_harvesting_figure_GPa": 0.16, "e_C_per_m2": {"e14": -0.08, "e15": 0.07, "e31": -0.01, "e36": 0.02}, "d_pC_per_N": {"d14": -2.2, "d15": 2.0, "d31": -0.1, "d36": 1.3}, "elastic_constants_GPa": {"C11": 62.7, "C12": -0.1, "C13": 29.1, "C33": 56.3, "C44": 36.2, "C66": 16.6, "C16": -0.6}}, "structure": {"cell": {"a": 5.707, "c": 8.546}, "sites": [["B", "2a", 0, 0, 0], ["P", "2c", 0, 0.5, 0.25], ["Se", "8g", 0.2113, 0.234, 0.1181]], "relaxed_in": "r²SCAN", "starting_structure": "a calculated one from the Open Quantum Materials Database"}, "ground_state": {"method": "r²SCAN", "program": "dft", "energy_above_hull_meV_per_atom": 22, "magnetic_order": "none"}, "notes_on_the_results": {"notes": ["The longitudinal e is largest in size along (x, y, z) = (0.31, 0.76, 0.58), at −0.08 C/m². Of that, −0.06 comes from the electrons with the atoms held, and −0.02 from the atoms' shifts.", "A plate's most nearly longitudinal thickness vibration has a coupling k² of up to 0.1%, with the plate's normal along (x, y, z) = (0.42, 0.81, 0.41). Along it, the static permittivity with the cell held is 8.5, and the stiffness against stretching is 67 GPa. A shear thickness vibration's k² is up to 0.4%, with the normal along (x, y, z) = (0.40, 0.92, 0.00). Its motion is along (x, y, z) = (0.00, 0.00, 1.00), with an e of 0.11 C/m² in size and a stiffness at zero field of 36.2 GPa. The static permittivity along that normal is 8.4.", "In a film that its substrate holds in the plane, the transverse coefficient e₃₁,f, which is the charge on its faces for a stretch in the plane, is up to 0.11 C/m² in size, with the film's normal along (x, y, z) = (−0.39, 0.92, 0.06). With that normal, e₃₁,f is −0.11 C/m² for a stretch along (x, y, z) = (0.67, 0.23, 0.70), against +0.11 for one across that. Of the −0.11, −0.09 comes from the electrons with the atoms held, and −0.02 from the atoms' shifts. The harvesting figure e₃₁,f²/ε is up to 0.16 GPa, with the normal along (x, y, z) = (−0.39, 0.92, 0.06), where the film's relative permittivity is 8.4.", "In size, the largest longitudinal d is 1.0 pC/N, along (x, y, z) = (0.27, 0.77, 0.58). The largest voltage coefficient g of a plate with electrodes on its faces, which is d over the free crystal's permittivity, both along its normal, is 12.7 mV m/N, along (x, y, z) = (0.27, 0.77, 0.57). The largest shear coefficient of any cut is 3.0 pC/N in size, with the field along (x, y, z) = (0.40, 0.92, 0.00), and the shear in a plane that contains the field. The crystal isn't polar, so an equal pressure on all sides gives no polarisation.", "No total e here reaches 0.1 C/m², and two programs' values can differ by 0.02 C/m², so e and the figures that follow from it are rough."]}, "run_times": {"this_property": ["r²SCAN DFPT Γ-point phonons, permittivity and Born charges with their ground state (6 atoms, 5×5×5 k-mesh, further k-points of its own for the field's response): 13 s on 16 vCPUs (AMD EPYC).", "r²SCAN single point with Berry-phase polarisation, 5 runs (6 atoms, 6×6×6 k-mesh): 10 to 25 s each on 4 vCPUs (Intel Xeon), summing to 89 s.", "Together these used 9.4 vCPU-minutes."]}}